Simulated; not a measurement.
{"formula": "Mg2CdOsO6", "space_group": "R3", "property": "relaxed structure and formation energy", "method": {"name": "r²SCAN", "program": "dft", "known_error": "On oxides and halides in our tests, it missed measured formation enthalpies by 0.07 eV per atom and volumes by 1% on average. Its competing phases and elements may have used any of our builds. Put on one zero, their energies agreed within 0.13 meV per atom in nine of ten, but about one magnetic run in fifty ended in another state."}, "notes": ["A learned potential took the relaxation's first steps, and DFT finished it. No distortion of lower symmetry was looked for, except any that an order of spins or orbitals brings, so the crystal may be unstable against one.", "The values with spin–orbit coupling rest on a further run, with no atom moved and the spins started along c. All the others leave it out.", "The hull is built from a list of measured and predicted phases of these elements, in the same method. Most of those were relaxed by a learned potential and then loosely by DFT, which in a few left the potential's cell as it was.", "In our tests the cohesive energies of 22 transition metals missed by 0.4 eV per atom on average, and a compound carries its elements' errors in proportion.", "A label such as Mg1 counts that element's sites, in the structure's order.", "The formation energy is relative to hcp Mg, hcp Cd, hcp Os and O₂ molecules.", "Our list of phases has no other structure of this formula, so none was compared.", "Without a U, r²SCAN can turn an insulating oxide or halide with moments into a metal.", "The magnetic orders were compared without spin–orbit coupling, which is strong on Os, and can change which is lowest.", "r²SCAN can give a metal moments that are too large, or that the real one lacks, and can choose the wrong order."], "caution": "Some of these results are doubtful; see the notes after them.", "values": {"formation_energy_eV_per_atom": -1.863, "energy_above_hull_meV_per_atom": 36, "cohesive_energy_eV_per_atom": 4.83, "band_gap_eV": 0.0, "states_at_fermi_level_per_eV_per_atom": 0.29, "unenhanced_sommerfeld_coefficient_mJ_per_K2_per_mol_of_atoms": 0.69, "density_g_per_cm3": 6.6, "volume_Å3_per_atom": 11.26, "magnetic_order": "ferromagnetic", "kind_of_order_is_decided_in_this_method": true, "net_moment_μB_per_formula_unit": 2.0, "formation_energy_with_spin_orbit_eV_per_atom": -1.866, "band_gap_with_spin_orbit_eV": 0.0, "states_at_fermi_level_with_spin_orbit_per_eV_per_atom": 0.32, "dimensions_of_bonding": 3, "is_polar": true, "nearest_neighbours_Å": {"Os–O": 1.91, "Mg–O": 2.0, "Cd–O": 2.17}, "neighbours": {"Mg1": "6 O (3 at 2.00 and 3 at 2.18 Å) [MgO₆ octahedron, angles 77 to 101°]", "Mg2": "6 O (3 at 2.06 and 3 at 2.17 Å) [MgO₆ octahedron, angles 72 to 101°]", "Cd": "6 O (3 at 2.17 and 3 at 2.45 Å) [CdO₆ octahedron, uneven bonds, angles 76 to 107°]", "Os": "6 O (3 at 1.91 and 3 at 1.95 Å) [OsO₆ octahedron, angles 82 to 98°]", "O1": "1 Os at 1.91 Å, 2 Mg at 2.06 and 2.18 Å and 1 Cd at 2.45 Å", "O2": "1 Os at 1.95 Å, 2 Mg at 2.00 and 2.17 Å and 1 Cd at 2.17 Å"}, "shortest_distances_of_other_pairs_Å": {"Mg–Os": 2.86, "Mg–Cd": 3.02, "Cd–Os": 3.67, "Mg–Mg": 3.76}, "lowest_mixture_of_other_formulas": [{"formula": "MgO", "space_group": "Fm-3m", "share_of_atoms": 0.4, "formation_energy_eV_per_atom": -2.973, "structure_is_from": "the Materials Project"}, {"formula": "Cd2Os2O7", "space_group": "Fd-3m", "share_of_atoms": 0.367, "formation_energy_eV_per_atom": -1.244, "structure_is_from": "the Materials Project"}, {"formula": "OsO4", "space_group": "C2/c", "share_of_atoms": 0.167, "formation_energy_eV_per_atom": -1.023, "structure_is_from": "the Materials Project"}, {"formula": "CdO", "space_group": "Fm-3m", "share_of_atoms": 0.067, "formation_energy_eV_per_atom": -1.257, "structure_is_from": "the Materials Project"}], "energy_above_that_mixture_meV_per_atom": 36}, "structure": {"cell": {"a": 5.244, "c": 14.18}, "sites": [["Mg", "3a", 0, 0, 0], ["Mg", "3a", 0, 0, 0.4911], ["Cd", "3a", 0, 0, 0.2127], ["Os", "3a", 0, 0, 0.6926], ["O", "9b", 0.0123, 0.3229, 0.7586], ["O", "9b", 0.0309, 0.7341, 0.6032]], "relaxed_in": "r²SCAN", "before_relaxation": {"source": "a calculated one from the Alexandria database", "space_group": "R3", "cell": {"a": 5.315, "c": 14.382}, "sites": [["Mg", "3a", 0, 0, 0], ["Mg", "3a", 0, 0, 0.4913], ["Cd", "3a", 0, 0, 0.2136], ["Os", "3a", 0, 0, 0.6925], ["O", "9b", 0.011, 0.3216, 0.7582], ["O", "9b", 0.0324, 0.735, 0.6032]]}}, "notes_on_the_results": {"notes": ["The states at the Fermi level are averaged over about 0.1 eV. Its bands overlap so little that this average may be what gives it most of them, so they and the Sommerfeld coefficient are only rough.", "Through its 6 O, Mg1 shares a face with 1 Cd, edges with 3 Os, and corners with 6 Mg (Mg–O–Mg 125 to 140°) and 3 Cd. Through its 6 O, Mg2 shares a face with 1 Os, edges with 3 Cd, and corners with 6 Mg (Mg–O–Mg 125 to 140°) and 3 Os. Through its 6 O, Cd shares a face with 1 Mg, edges with 3 Mg, and corners with 3 Mg and 6 Os. Through its 6 O, Os shares a face with 1 Mg, edges with 3 Mg, and corners with 3 Mg and 6 Cd.", "The gap depends on the magnetic order: on the k-points of the final runs in r²SCAN, an order with opposed spins at +6.0 meV per Os has a gap of about 0.3 eV, where the given order has none.", "The Os ions lie on a symmetry axis and, by a rough count from the net moment, may have their d level partly filled. Uniform strains that split it led to no clearly lower state, but no run started from a Jahn–Teller distortion that alternates from ion to ion. So r²SCAN could have missed a gap that needs such a distortion, or an order of the orbitals or charges.", "It has no gap, as the valence and conduction bands overlap, by at least 0.15 eV.", "With spin–orbit coupling it has no gap, as the valence and conduction bands, of both spins together, overlap by at least 0.06 eV. Without it there is none, as they overlap by at least 0.15 eV. The two overlaps come from different k-points, so a change in them needn't all be the coupling's."]}, "run_times": {"relaxation_and_ground_state": ["The learned potential PET-MAD, first guess at the structure, which DFT may not use (10 atoms): 24 s on 4 vCPUs (Intel Xeon).", "r²SCAN single point, 4 runs (10 atoms): from 13 s (98 k-points, spin-polarised) to 20 s (320 k-points, spin-polarised, light settings) on 4 vCPUs (Intel Xeon), summing to 64 s.", "r²SCAN single point, 11 runs (spin-polarised): from 4 s (10 atoms, 400 k-points, light settings) to 46 s (40 atoms, 200 k-points) on 16 vCPUs, summing to 3.4 min.", "r²SCAN relaxation, 4 runs (spin-polarised): from 8 s (10 atoms, 7×7×7 k-mesh, 6 steps) to 1.7 min (20 atoms, 168 k-points, 10 steps) on 16 vCPUs, summing to 3.6 min.", "r²SCAN single point with band energies, 5 runs (10 atoms, 800 k-points, spin-polarised): from 10 s (bands at 18 k-points) to 2.9 min (bands at 671 k-points) on 16 vCPUs, summing to 5.1 min.", "r²SCAN single point with density of states (10 atoms, 196 k-points, 1,568-point k-mesh for the density of states, spin-polarised): 10 s on 16 vCPUs (AMD EPYC).", "r²SCAN+SOC single point with density of states (10 atoms, 196 k-points, 1,568-point k-mesh for the density of states): 67 s on 16 vCPUs (Intel Xeon).", "r²SCAN+SOC single point with band energies (10 atoms, 196 k-points, bands at 13 k-points): 37 s on 16 vCPUs (Intel Xeon).", "Together these used 3.8 vCPU-hours."]}}